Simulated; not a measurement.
{"fragment": "CH3NH2", "formula": "CH5N", "face": "ZrSi₂(021)", "about": "Part of a network of reactions for the thermal atomic layer deposition of ZrSi2 on itself. The slab was cut from the crystal at rev-vdW-DF2's lattice (a = 3.698, b = 14.789, c = 3.674 Å), and is 8.9 Å thick, with its lowest 56% of atoms held and Si outermost. In rev-vdW-DF2 it had the lowest surface energy, by only 2.8%, of 36 endings of 9 low-index faces that aren't polar, each in its smallest cell, at chemical potentials midway between those of the film's equilibria with its two neighbouring solids. In rev-vdW-DF2's tests of this slab with Cl, CO and an adatom, a finer k-mesh than the energies' moved an energy of adsorption by up to 0.02 eV (1.3%), a wider cell (where the site was the same) by 0.03 eV (2.3%), and more held layers by 0.10 eV (7.1%), where the percentages are of those energies' mean size. By rev-vdW-DF2's static energies this ending would take up more Si even at the film's Si-poor limit, so a lone fragment here binds to a face that would probably be partly covered.", "method": "Plane-wave PAW DFT. rev-vdW-DF2 made the structures and vibrations, from starts that learned potentials proposed, and r²SCAN+rVV10, optB88-vdW and RPBE are single points on those structures. optB88-vdW is close kin to rev-vdW-DF2, so their agreement shows little, and RPBE has no dispersion, so it binds large fragments too weakly. A star marks what is adsorbed. Each fragment is alone in its cell on a clean face, where a film that grows is crowded and rough. Energies are electronic, with no zero-point energy unless they say so. The slab is Zr18Si36, with its lowest 30 atoms held, in a cell of 0.92 nm² by 25 Å, with a dipole correction. Its k-mesh is 2×2 shifted for structures and 3×3 for energies, which are extrapolated from a Gaussian smearing of 0.2 eV. Each energy had a search for lower electronic states. rev-vdW-DF2's also tested for a magnet, and the other methods have spin only where it found one. Free molecules and solids were relaxed in rev-vdW-DF2 too, in cells and meshes of their own, and each method has one cutoff for them and the slab. Atoms count as bonded within 1.22 times the sum of their covalent radii plus 0.1 Å, and hollows of different stacking aren't told apart. Wavenumbers are with the slab held still, so by the reduced mass the stretch of a bond to one of its atoms is too low, by up to about half where that atom is much the lighter.", "search": "The learned potential PET-MAD relaxed 40 starts, which were made by docking it at random sites. It then tried 16 changes to the lowest. Another learned potential relaxed 96 more starts. DFT relaxed 5 of the proposed structures.", "known_errors": ["Against 9 binding energies of H, O and small molecules on Ru, Rh and Ir, derived from measurements, the mean absolute error was 0.33 eV (29% of the mean size) in rev-vdW-DF2, 0.49 (43%) in r²SCAN+rVV10, 0.33 (29%) in optB88-vdW and 0.29 (25%) in RPBE. In rev-vdW-DF2, all of them were too strong. RPBE's error is mostly that of NH₃ and two alkanes, which it binds too weakly or not at all. In rev-vdW-DF2, 7 differences between them of over 0.2 eV (0.61 on average) were 25% off, and 100% had the right sign. So rev-vdW-DF2 missed our pass mark (0.2 eV and 25%, with differences under 50% off and 85% right in sign). Trends between faces are barely tested. No measured case had a halogen, a precursor or a large ligand, or was on Mo or a compound.", "A random 75 early fragments were searched again, about three times as hard and from another seed. In rev-vdW-DF2 that found a state over 0.1 eV lower (3% of a mean formation energy) in 6 of them, by at most 0.8 eV. The larger ones among them had had about 50 to 65 starts on PET-MAD, where later ones have 112."], "adsorption_energy_eV": {"reaction": "CH3NH2(g) → CH3NH2*", "rev-vdW-DF2": -1.07, "r²SCAN+rVV10": -1.13, "optB88-vdW": -1.1, "RPBE": -0.45, "range": "0.68 eV, 73% of their mean size (0.06 eV without RPBE)", "signs": "agree"}, "formation_energy_eV": {"reaction": "CH4(g) + NH3(g) → CH3NH2* + H2(g)", "rev-vdW-DF2": -0.04, "r²SCAN+rVV10": 0.01, "optB88-vdW": -0.07, "RPBE": 0.71, "range": "0.78 eV, 376% of their mean size (0.08 eV without RPBE)", "signs": "differ, but only by RPBE's"}, "desorption": {"about": "Whole, by detailed balance with an ideal gas, assuming that every collision sticks with no barrier, on 15 sites a nm². It may react sooner. The adsorbate's atoms vibrate harmonically on a rigid slab, with imaginary modes and those under 50 cm⁻¹ raised to that, which understates the entropy of what is loosely bound.", "°C": [200, 300, 400], "rev-vdW-DF2_zero_point_change_on_adsorbing_eV": 0.08, "free_energy_of_adsorption_at_10_Pa_eV": {"rev-vdW-DF2": [0.2, 0.44, 0.69], "r²SCAN+rVV10": [0.14, 0.39, 0.63], "optB88-vdW": [0.18, 0.42, 0.67], "RPBE": [0.82, 1.07, 1.31]}, "log10_rate_constant_per_s": {"rev-vdW-DF2": [6.3, 8.0, 9.3], "r²SCAN+rVV10": [5.6, 7.5, 8.8], "optB88-vdW": [6.0, 7.8, 9.1], "RPBE": [12.9, 13.5, 13.9], "range": [7.3, 6.0, 5.1], "range_without_RPBE": [0.7, 0.5, 0.5]}}, "in_rev-vdW-DF2": {"bonded": "N to 1 Zr", "bonds_to_the_slab_Å": {"N5–Zr(s)": [2.45]}, "own_bonds_Å": {"C1–H2": 1.1, "C1–H3": 1.1, "C1–H4": 1.1, "C1–N5": 1.48, "N5–H6": 1.03, "N5–H7": 1.03}, "bader_charge_e": 0.0, "bader_charges_e": {"C1": 0.3, "H2": 0.02, "H3": 0.0, "H4": 0.03, "N5": -1.06, "H6": 0.35, "H7": 0.36}, "work_function_eV": {"clean": 4.95, "with_it": 4.08}, "d_band_centre_of_the_bonded_atoms_when_clean_eV": 1.3, "largest_move_of_a_slab_atom_Å": 0.2, "wavenumbers_cm-1": "82 96 123 190 214 297 524 962 968 1009 1182 1289 1392 1441 1446 1558 2936 3008 3032 3316 3385", "poses_and_their_eV_above_it_on_the_structures_mesh": [["N to 1 Zr", 0.0], ["N to 1 Zr", 0.03], ["N to 1 Si", 0.12], ["N to 1 Si", 0.16]], "structure_Å": "C1 0.00 0.00 2.35; H2 0.02 1.09 2.23; H3 -0.09 -0.25 3.42; H4 0.94 -0.41 1.95; N5 -1.13 -0.55 1.57; H6 -2.01 -0.17 1.94; H7 -1.18 -1.56 1.70; Zr(s) -1.31 -0.32 -0.87"}, "run_times": ["a search for a fragment's poses with the learned potential PET-MAD (61 atoms): 139 s on 16 vCPUs (AMD EPYC).", "relaxations with a learned potential, and not DFT (61 atoms): 5 s on one shared H100.", "rev-vdW-DF2 relaxation of a slab, 6 runs (54 to 61 atoms): 18 to 615 s each on 16 vCPUs (AMD EPYC, Intel Xeon).", "rev-vdW-DF2 single point on a slab, with a search for lower electronic states, 3 runs (54 to 61 atoms): 11 to 122 s each on 16 vCPUs (AMD EPYC).", "r²SCAN+rVV10 single point on a slab, with a search for lower electronic states, 2 runs (54 to 61 atoms): 57 to 105 s each on 16 vCPUs (AMD EPYC, Intel Xeon).", "optB88-vdW single point on a slab, with a search for lower electronic states, 2 runs (54 to 61 atoms): 45 to 50 s each on 16 vCPUs (Intel Xeon).", "RPBE single point on a slab, with a search for lower electronic states, 2 runs (54 to 61 atoms): 16 to 29 s each on 16 vCPUs (AMD EPYC, Intel Xeon).", "rev-vdW-DF2 force constants of an adsorbate by finite differences in the DFT code, 2 runs (61 atoms): 189 to 214 s each on 16 vCPUs (AMD EPYC)."]}